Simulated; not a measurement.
{"formula": "Ti3Pd5", "space_group": "P4/mmm", "property": "Bader charges", "method": {"name": "r²SCAN, with Bader's analysis of the density", "program": "our DFT code", "known_error": "In our tests on over 100 crystals, our DFT code's and VASP's mean charges of an element differed by 0.01 e in the median, and by about 0.3 e at most, in perchlorates, where our DFT code's match a calculation with all the electrons."}, "notes": ["Sites are numbered by element in the order of the structure's list, and are given only where an element's atoms differ by 0.05 e or more.", "A Bader charge is not an oxidation state: in a salt it's usually smaller, and in an alloy it also counts how the atoms share the space.", "Our own script averages the atoms' charges, and gives any maximum of the density on a bond between two like atoms of a non-metal or metalloid to those atoms.", "Electrons between the atoms, as in an electride, count as an atom's unless the density has a maximum there."], "structure": {"cell": {"a": 3.279, "c": 11.428}, "sites": [["Ti", "1a", 0, 0, 0], ["Ti", "2h", 0.5, 0.5, 0.3629], ["Pd", "1b", 0, 0, 0.5], ["Pd", "2g", 0, 0, 0.2576], ["Pd", "2h", 0.5, 0.5, 0.1196]], "relaxed_in": "r²SCAN", "starting_structure": "a calculated one from the Materials Project"}, "values": {"mean_charges_e": {"Ti": 1.53, "Pd": -0.92}, "charges_of_unlike_sites_e": {"Pd1": -1.25, "Pd2": -0.85, "Pd3": -0.82}, "mean_basin_volumes_Å3": {"Ti": 9.8, "Pd": 18.7}}, "ground_state": {"method": "r²SCAN", "program": "our DFT code", "energy_above_hull_meV_per_atom": 0, "magnetic_order": "none"}, "run_times": {"this_property": ["Our DFT code, r²SCAN single point with Bader charges (8 atoms, 726 k-points): 15 s on 4 vCPUs (AMD EPYC)."]}}